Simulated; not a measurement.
{"formula": "SrPtSbO6", "space_group": "P312", "property": "orbital make-up of the electronic states", "method": {"name": "r²SCAN, with Löwdin's projections of the states", "program": "our DFT code", "known_error": "In our tests on 61 crystals, our DFT code and VASP agreed within 0.05 eV on a centre and 1 point on a share nine times in ten, but another choice of orbitals often changes a share by 10 to 60% of itself, and typically moves a centre by 0.1 eV, or by 0.3 for an early metal's d and 0.7 for a metal's p."}, "notes": ["Our DFT code projects the states on free atoms' orbitals, made orthogonal by Löwdin's method, and our own script averages over energy, so counts and shares are approximate.", "A shell's centre is the mean energy of the middle 80% of its filled states, over all its element's atoms, and its marks are the means around their 10% and 90% points. Its count includes its share of the bonds, so a formally empty shell has one too.", "What a shell has below the lowest energy that is counted, as in the 2s bands of N, O and F, is left out, so its count can be short.", "Energies are from the Fermi level, and states are counted down to −12 eV, or −17 for Sb 5s. A shell may have gaps between its marks, so its centre is a mean and needn't be a level. Weight in a distant band can pull a mark far out, and the centre too.", "Densities of states are of both spins, and are converged to about 5%, except beside narrow peaks and in dips. Those at the Fermi level are averaged over about 0.1 eV, so beside a steep edge they take in its tail.", "The rest of the states lies in shells that aren't named, such as most elements' outer s, or in no orbital, as between the atoms. Most metals' empty p shells aren't projected on, so their neighbours' counts and shares take in part of that weight.", "The empty d shell of Sr is projected on for the shares, and not for the counts.", "The d shell of Sr is wide enough to take in part of the neighbours' states, so its weight at the Fermi level can be too high.", "These states are calculated without spin–orbit coupling, which would split Pt 5d and Sb 5p.", "The remaining notes are on the crystal's structure and ground state.", "Without a U, r²SCAN can turn an insulating oxide or halide with moments into a metal.", "r²SCAN can give a metal moments that are too large, or that the real one lacks, and can choose the wrong order."], "caution": "The crystal's structure or ground state is in some doubt; see the notes after the results.", "structure": {"cell": {"a": 5.263, "c": 5.395}, "sites": [["Sr", "1a", 0, 0, 0], ["Pt", "1d", "1/3", "2/3", 0.5], ["Sb", "1f", "2/3", "1/3", 0.5], ["O", "6l", 0.0024, 0.3713, 0.2982]], "relaxed_in": "r²SCAN", "starting_structure": "a calculated one from the Alexandria database"}, "values": {"filled_shells": {"Pt 5d": {"electrons_per_atom": 7.3, "centre_eV": -4.23, "lower_mark_eV": -6.5, "upper_mark_eV": -0.4}, "Sb 5s": {"electrons_per_atom": 0.7, "centre_eV": -7.99, "lower_mark_eV": -8.6, "upper_mark_eV": -3.9}, "Sb 5p": {"electrons_per_atom": 1.0, "centre_eV": -4.93, "lower_mark_eV": -6.6, "upper_mark_eV": -2.2}, "O 2p": {"electrons_per_atom": 5.0, "centre_eV": -3.0, "lower_mark_eV": -6.2, "upper_mark_eV": -0.9}}, "states_at_the_fermi_level_per_eV_per_atom": 0.56, "mean_states_per_eV_per_atom_in_ranges_from_the_fermi_level": {"−1.5 to 0 eV": 0.57, "−0.3 to 0 eV": 0.53, "0 to 0.3 eV": 0.38, "0 to 1.5 eV": 0.076}, "shares_at_the_fermi_level_percent": {"O 2p": 62, "Pt 5d": 34, "Sr 4d": 1, "Sb 5p": 1, "the rest": 2}, "states_at_the_fermi_level_per_eV_per_atom_of_its_element": {"Sr 4d": 0.053, "Pt 5d": 1.72, "Sb 5s": 0.015, "Sb 5p": 0.041, "O 2p": 0.52}}, "ground_state": {"method": "r²SCAN", "program": "our DFT code", "energy_above_hull_meV_per_atom": 51, "magnetic_order": "ferromagnetic"}, "notes_on_the_results": {"notes": ["Within 1.5 eV of the Fermi level the density of states, per eV and atom and averaged over about 0.1 eV, is highest (1.17) at the lower end of that range. Within 1.5 eV of the Fermi level it is lowest (0.000) at the upper end of that range.", "The remaining notes are on the crystal's structure and ground state.", "The Pt ions lie on a symmetry axis and, by a rough count from the net moment, may have their d level partly filled. Uniform strains that split it led to no clearly lower state, but no run started from a Jahn–Teller distortion that alternates from ion to ion. So r²SCAN could have missed a gap that needs such a distortion, or an order of the orbitals or charges."]}, "run_times": {"this_property": ["Our DFT code, r²SCAN single point with density of states, 2 runs (9 atoms, 448 k-points, 2,700-point k-mesh for the density of states, spin-polarised): 40 to 42 s each on 16 vCPUs (AMD EPYC).", "Of these, the runs added for the analysis of the shells (methods run: r²SCAN) used 11 vCPU-minutes.", "Of these, the runs added for the analysis of the Fermi level (methods run: r²SCAN) used 11 vCPU-minutes.", "A calculation may also rest on runs that weren't added for it."]}}